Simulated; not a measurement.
{"formula": "TaFe2Pt", "space_group": "I-4m2", "property": "electric field gradients and quadrupole couplings", "method": {"name": "r²SCAN", "program": "dft", "known_error": "These runs use the DFT code's usual PAW data, as the ground state did."}, "notes": ["The gradients are for atoms at rest. Vzz is the tensor's principal value of largest size. A coupling is the size of eQVzz/h, for the isotope's tabulated quadrupole moment Q (Stone, IAEA, INDC(NDS)-0833, 2021). A site's number counts its element's sites in the structure's order.", "Spin–orbit coupling is left out, which can move the gradients at and beside Ta and Pt. In our tests it moved some heavy elements' by next to nothing, and Bi's in Bi₂Se₃ by over half.", "We haven't compared a gradient at Pt with measurement, so the known error doesn't cover it.", "The gradients are those of the magnetic state, whose order, uneven filling of the orbitals or slight distortion can give a site a gradient or an asymmetry that the structure's symmetry forbids. Where it makes a site's atoms differ, the largest is given. An NQR line leaves out the hyperfine field of that order, which would split it.", "The remaining notes are on the crystal's structure and ground state.", "r²SCAN puts the magnetic metals Cr, Fe and Co too low in energy beside many of their compounds, so one that has been made can seem unstable, most of all where that element is among its competing phases.", "r²SCAN can give a metal moments that are too large, or that the real one lacks, and can choose the wrong order."], "caution": "Some of these results are doubtful; see the notes after them.", "structure": {"cell": {"a": 3.766, "c": 7.927}, "sites": [["Ta", "2a", 0, 0, 0], ["Fe", "2b", 0, 0, 0.5], ["Fe", "2c", 0, 0.5, 0.25], ["Pt", "2d", 0, 0.5, 0.75]], "relaxed_in": "r²SCAN", "starting_structure": "a calculated one from the Alexandria database"}, "values": {"sites": {"Ta": {"Vzz_1e21_V_per_m2": -2.82, "asymmetry": 0.0, "isotope": "181Ta", "quadrupole_coupling_size_MHz": 216, "highest_NQR_line_MHz": 46.3}, "Fe1": {"Vzz_1e21_V_per_m2": 3.75, "asymmetry": 0.0}, "Fe2": {"Vzz_1e21_V_per_m2": -6.25, "asymmetry": 0.0}, "Pt": {"Vzz_1e21_V_per_m2": -2.91, "asymmetry": 0.0, "Vzz_axis": "along c"}}}, "ground_state": {"method": "r²SCAN", "program": "dft", "energy_above_hull_meV_per_atom": 55, "magnetic_order": "ferromagnetic"}, "notes_on_the_results": {"notes": ["By Löwdin's projections in the DFT code, Pt's d orbitals hold 8.90 electrons, and dxy + dx²−y² − (dxz + dyz)/2 − dz² is +0.02, with z along the axis of Vzz. These counts move charge from anions to cations, so they compare only between sites with like neighbours, and to about 0.03 electron. A positive imbalance makes Vzz more positive, but uneven p orbitals, which aren't counted, often outweigh it.", "The gradient at Pt is what is left of large parts that cancel.", "At Ta, Fe1 and Fe2, a coarser mesh of k-points may change the gradient by up to a quarter, or by 0.04 × 10²¹ V/m² where it is small."]}, "run_times": {"this_property": ["r²SCAN single point with electric field gradients (4 atoms, 18,000 k-points, spin-polarised): 76 s on 16 vCPUs (Intel Xeon).", "r²SCAN single point with electric field gradients on a coarser k-mesh as a check (4 atoms, 7,776 k-points, spin-polarised): 3.8 min on 4 vCPUs (Intel Xeon).", "r²SCAN single point (4 atoms, 3,888 k-points, spin-polarised): 2.6 min on 4 vCPUs (Intel Xeon).", "Together these used 46 vCPU-minutes."]}}